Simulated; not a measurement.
{"formula": "KCu2TiCl8", "space_group": "P-1", "property": "magnetic ground state among collinear orders", "method": {"name": "r²SCAN+U+rVV10 (U = 3 eV on Cu and 1.4 eV on Ti)", "program": "dft", "known_error": "It can choose the wrong order, or give one to a crystal that really has none, and on three antiferromagnets of divalent Cu in our tests, r²SCAN with a U made the strongest coupling 1.3 to 1.9 times the measured one. Its competing phases and elements may have used any of our builds. Put on one zero, their energies agreed within 0.13 meV per atom in nine of ten, but about one magnetic run in fifty ended in another state."}, "notes": ["The moments are spins alone, and a site's is that within a sphere whose radius is about 0.4 of its atom's shortest bond.", "A label such as Cl4 counts that element's sites, in the structure's order.", "In our tests on five chlorides and bromides, the gap in r²SCAN with a U was up to 1.5 eV too narrow."], "caution": "Some of these results are doubtful; see the notes after them.", "structure": {"cell": {"a": 5.98, "b": 6.426, "c": 8.192, "alpha": 71.6, "beta": 80.41, "gamma": 82.85}, "sites": [["K", "1a", 0, 0, 0], ["Cu", "2i", 0.4801, 0.5196, 0.8139], ["Ti", "1g", 0, 0.5, 0.5], ["Cl", "2i", 0.0872, 0.5102, 0.7736], ["Cl", "2i", 0.1557, 0.8295, 0.3633], ["Cl", "2i", 0.3559, 0.3018, 0.4552], ["Cl", "2i", 0.5036, 0.7735, 0.9528]], "relaxed_in": "r²SCAN+U+rVV10 (U = 3 eV on Cu and 1.4 eV on Ti)", "starting_structure": "a calculated one from the Alexandria database"}, "values": {"magnetic_order": "antiferromagnetic", "kind_of_order_is_decided_in_this_method": true, "net_moment_μB_per_formula_unit": 0.0, "site_moments_μB": {"Cu": [0.32, -0.32], "Cl4": [0.09, -0.09]}, "list_of_orders": [{"order": "the ground state's order (spins opposed in none of the Cu–Cu pairs at 3.03 Å, none at 5.19 Å, all at 5.98 Å and all at 6.40 Å)", "energy_meV_per_magnetic_atom": -4.3}, {"order": "spins opposed in none of the Cu–Cu pairs at 3.03 Å, none at 5.19 Å, none at 5.98 Å and all at 6.40 Å", "energy_meV_per_magnetic_atom": -4.3}, {"order": "spins opposed in none of the Cu–Cu pairs at 3.03 Å, all at 5.19 Å, all at 5.98 Å and all at 6.40 Å", "energy_meV_per_magnetic_atom": -4.1}, {"order": "spins opposed in none of the Cu–Cu pairs at 3.03 Å, all at 5.19 Å, none at 5.98 Å and all at 6.40 Å", "energy_meV_per_magnetic_atom": -3.9}, {"order": "parallel spins", "energy_meV_per_magnetic_atom": 0}, {"order": "spins opposed in all of the Cu–Cu pairs at 3.03 Å, none at 5.19 Å, all at 5.98 Å and none at 6.40 Å", "energy_meV_per_magnetic_atom": 57}]}, "ground_state": {"method": "r²SCAN+U+rVV10", "program": "dft", "energy_above_hull_meV_per_atom": 46}, "notes_on_the_results": {"notes": ["By their coarse meshes of k-points, the list's energies can be several meV off.", "Spins are parallel out to 5.19 Å, and opposed in all of the Cu–Cu pairs at 5.98 Å and in all at 6.03 Å. The spins form alternating (110) layers, 4.4 Å apart.", "This is the lowest state found from 22 collinear starts. The list's distances and energies, per Cu, are from rougher runs with fewer k-points, on the structure relaxed from parallel spins. With the full k-points, and relaxed only where that promised a gain, this state lies 4.3 meV per Cu below parallel spins. Relaxing this order promised next to no gain, so its structure is the one to which the parallel start relaxed. The list leaves out further states, from −0.2 up. In the list, the state at +57 is a metal.", "The electrons with a U may settle in several states, and this is the lowest that a search found in this cell."]}}